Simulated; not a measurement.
{"series": "Core levels after a step on amorphous SiO₂ with 4.1 OH per nm²: first AlL₃ binds at O–H and loses L as HL; then the grafted group loses L as HL to another O–H; and in this step the grafted group loses L as HL to another O–H", "what_changes": "the ligand L", "about": "These values are gathered from the members' own records, and the series may have further members that aren't given here. A pair of members is compared in the methods that have both. The methods disagree on it if two put it in opposite orders, each by more than any stated margin, and it's otherwise too close to tell if one is within that margin. Signs are counted likewise. A percentage is null where the mean size is within the margin. Agreement between methods doesn't show that they're right.", "quantities": [{"quantity": "Al 2p3/2 binding energy from the clean face's vacuum level, in eV", "methods_and_checks": ["Plane-wave PAW DFT in VASP 6.6.1, as the difference of total energies with and without a core hole, corrected on a surface for the hole's periodic images. Each functional takes the same structure, which r²SCAN+rVV10 in our DFT code relaxed, mostly from a learned potential's proposal. Each element's binding energies are tied to one measured line, so the functionals' agreement on their size shows little, and it's their changes between members that test them. The runs have a frozen core, and on our test molecules r²SCAN's 2p shifts of Al, Si, P and S were on average 6 to 7% larger than all-electron PySCF's, by up to 0.6 eV, and some metals' were off by as large a share or more. A small shift whose initial- and final-state parts nearly cancel can be off by a larger one. A member with unlike atoms of an element gives the sort that its note names. Unless the quantity names an element, that atom can be of another element from one member to the next, as the one that binds comes first. Outside metals each face has its own zero, its vacuum level, so a change of binding energy between faces includes that of their potentials, and spectra wouldn't show it as it stands. Members can differ in their site and coverage, and their own records have the known errors."], "members": [{"member": "Cl", "note": "2p3/2 of Al, bonded to 4 O of the surface; its sort is unchecked against measurements", "r²SCAN": 81.18, "HSE06": 81.19, "PBEsol": 80.95}, {"member": "Me", "note": "2p3/2 of Al, bonded to 3 O of the surface; its sort is unchecked against measurements", "r²SCAN": 81.69, "HSE06": 81.73, "PBEsol": 81.49}], "agreement": {"margin": 0.1, "all methods": {"on_each_member's_sign": {"agree": 2, "disagree": 0}, "on_each_pair's_order": {"agree": 1, "disagree": 0}}, "HSE06 against r²SCAN": {"on_each_member's_sign": {"agree": 2, "disagree": 0}, "on_each_pair's_order": {"agree": 1, "disagree": 0}, "mean_difference": 0.025, "mean_absolute_difference_as_percent_of_the_mean_size": 0.0, "mean_absolute_difference_in_changes_between_members_as_percent_of_their_mean_size": 5.9}, "PBEsol against r²SCAN": {"on_each_member's_sign": {"agree": 2, "disagree": 0}, "on_each_pair's_order": {"agree": 1, "disagree": 0}, "mean_difference": -0.215, "mean_absolute_difference_as_percent_of_the_mean_size": 0.3, "mean_absolute_difference_in_changes_between_members_as_percent_of_their_mean_size": 5.9}}}, {"quantity": "shift from the substrate's own line, of a surface atom that the species has changed, in eV", "methods_and_checks": ["Plane-wave PAW DFT in VASP 6.6.1, as the difference of total energies with and without a core hole, corrected on a surface for the hole's periodic images. Each functional takes the same structure, which r²SCAN+rVV10 in our DFT code relaxed, mostly from a learned potential's proposal. Each element's binding energies are tied to one measured line, so the functionals' agreement on their size shows little, and it's their changes between members that test them. The runs have a frozen core, and on our test molecules r²SCAN's 2p shifts of Al, Si, P and S were on average 6 to 7% larger than all-electron PySCF's, by up to 0.6 eV, and some metals' were off by as large a share or more. A small shift whose initial- and final-state parts nearly cancel can be off by a larger one. A member with unlike atoms of an element gives the sort that its note names. Unless the quantity names an element, that atom can be of another element from one member to the next, as the one that binds comes first. Outside metals each face has its own zero, its vacuum level, so a change of binding energy between faces includes that of their potentials, and spectra wouldn't show it as it stands. Members can differ in their site and coverage, and their own records have the known errors."], "members": [{"member": "Cl", "note": "1s of surface O bonded to Si, and to Al of the species; its sort is unchecked against measurements", "r²SCAN": -0.77, "HSE06": -0.72, "PBEsol": -0.69}, {"member": "Me", "note": "1s of surface O bonded to Si, and to Al of the species; the mean of 1 at -0.85 and 2 at -0.25 in r²SCAN; its sort is unchecked against measurements", "r²SCAN": -0.45, "HSE06": -0.42, "PBEsol": -0.39}], "agreement": {"margin": 0.1, "all methods": {"on_each_member's_sign": {"agree": 2, "disagree": 0}, "on_each_pair's_order": {"agree": 1, "disagree": 0}}, "HSE06 against r²SCAN": {"on_each_member's_sign": {"agree": 2, "disagree": 0}, "on_each_pair's_order": {"agree": 1, "disagree": 0}, "mean_difference": 0.04, "mean_absolute_difference_as_percent_of_the_mean_size": 6.6, "mean_absolute_difference_in_changes_between_members_as_percent_of_their_mean_size": 6.3}, "PBEsol against r²SCAN": {"on_each_member's_sign": {"agree": 2, "disagree": 0}, "on_each_pair's_order": {"agree": 1, "disagree": 0}, "mean_difference": 0.07, "mean_absolute_difference_as_percent_of_the_mean_size": 11.5, "mean_absolute_difference_in_changes_between_members_as_percent_of_their_mean_size": 6.3}}}]}